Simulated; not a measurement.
{"formula": "AgP3S6", "space_group": "P2/c", "property": "band gap", "method": {"name": "HSE06, without phonons or spin–orbit coupling, but for the values that name the coupling", "program": "dft", "known_error": "In our tests on 80 compounds of Cu or Ag, HSE06 missed the measured gap by 0.35 eV on average, and was usually too narrow."}, "notes": ["HSE06's band edges were sought on its k-mesh, at points where the ground state's bands lie at or near their edges, and where its own levels pointed to a narrower gap. So a place that symmetry doesn't fix is usually taken from those bands, and is only rough.", "Coordinates of k are in the reciprocal axes of the conventional cell."], "structure": {"cell": {"a": 6.692, "b": 11.42, "c": 5.857, "beta": 104.94}, "sites": [["Ag", "2e", 0, 0.0472, 0.25], ["P", "2e", 0, 0.3805, 0.25], ["P", "4g", 0.1715, 0.2434, 0.7979], ["S", "4g", 0.2248, 0.2543, 0.4593], ["S", "4g", 0.2437, 0.3915, -0.0103], ["S", "4g", 0.2934, 0.0968, 0.9528]], "relaxed_in": "r²SCAN+rVV10", "starting_structure": "a calculated one from the Open Quantum Materials Database"}, "values": {"band_gap_eV": 2.53, "gap_type": "indirect", "valence_top_at": "zone-boundary point k = (0.5, 0, 0)", "conduction_bottom_at": "near k = (0.05, 0, −0.25)", "least_direct_gap_eV": 2.62, "least_direct_gap_at": "near k = (0.3, 0, −0.36)", "band_gap_with_spin_orbit_eV": 2.53}, "ground_state": {"method": "r²SCAN+rVV10", "program": "dft", "energy_above_hull_meV_per_atom": 44, "band_gap_eV": 1.9, "magnetic_order": "none"}, "notes_on_the_results": {"notes": ["Spin–orbit coupling doesn't change the gap in r²SCAN on this structure, and so is taken not to change HSE06's."]}, "run_times": {"this_property": ["HSE06 single point with band energies (20 atoms, 24 k-points, bands at 9 k-points): 37 s on 16 vCPUs (AMD EPYC).", "r²SCAN single point (20 atoms, 24 k-points): 11 s on 4 vCPUs (AMD EPYC).", "r²SCAN single point (20 atoms, 100 k-points): 11 s on 16 vCPUs (AMD EPYC).", "r²SCAN single point with band energies, 4 runs (20 atoms, 24 k-points): from 8 s (bands at 44 k-points) to 14 s (bands at 82 k-points) on 16 vCPUs (AMD EPYC), summing to 41 s.", "r²SCAN+SOC single point with band energies (20 atoms, 24 k-points, with a search for the band edges over many further k-points): 21 s on 16 vCPUs (AMD EPYC).", "Together these used 30 vCPU-minutes.", "Of these, the runs added for a study of the band edges with spin–orbit coupling (methods run: r²SCAN, r²SCAN+SOC) used 20 vCPU-minutes.", "A calculation may also rest on runs that weren't added for it."]}}